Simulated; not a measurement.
{"formula": "BaMg2ZnSi", "space_group": "I4mm", "property": "optical response and colour of a metal", "method": {"name": "r²SCAN", "program": "dft", "known_error": "In our tests on 21 metals, its reflectance near 633 nm missed the measured one by 4 percentage points in the median, but by 19 to 28 in copper, TiN and AuAl₂, and in an earlier test by 38 in VN."}, "notes": ["The spectrum is that of independent particles, without local fields or spin–orbit coupling. The free electrons' damping isn't calculated, but taken as 0.1 eV. The transitions between bands are smeared by 0.1 eV, and their lifetimes, which would smooth peaks and dips, are left out.", "A reflectance is a flat surface's at normal incidence, and the colour is that of its mirror reflection in daylight. They and ε are means over polarisations. The film is free-standing and has that mean ε, and the sunlight is AM1.5G. The sphere is far smaller than the wavelength, and a value for a range is a mean over photon energy.", "The lowest plasmon is taken as the first energy at which ε₁ rises through zero with an ε₂ under 2, or under 5 if that zero is sharp. The strongest peak of energy loss can lie far higher. Over 8 eV ε₁ often grazes zero, so the plasmon can be many eV wide, and another zero could have counted. Its energy hasn't been tested against measurement."], "values": {"unscreened_plasma_energy_of_free_electrons_eV": 3.74, "least_unscreened_plasma_energy_over_polarisations_eV": 3.4, "polarisation_of_plasmon_and_onset": "across c", "lowest_plasmon_eV": 11.21, "interband_onset_eV": null, "reflectance_percent": {"450 nm": 50, "550 nm": 53, "633 nm": 57, "650 nm": 57}, "permittivity_at_633_nm": {"ε1": -1.7, "ε2": 23}, "interband_ε2": {"0.5 eV": 15, "0.75 eV": 13, "1 eV": 7.9, "1.25 eV": 14, "1.5 eV": 24, "2 eV": 22, "3 eV": 12, "5 eV": 5.0}, "plasmonic_quality_−ε1/ε2_at_633_nm": 0.07, "colour_CIELAB": {"L*": 78, "a*": 3, "b*": 4, "C*": 5}, "sunlight_absorbed_by_an_opaque_piece_percent": 48, "daylight_through_a_10_nm_film_percent": 27, "width_of_hyperbolic_range_eV": 0.0, "absorption_of_a_small_sphere_in_water_um2_per_um3": {"400 to 700 nm": 17, "700 to 1350 nm": 5.0}, "mean_interband_ε2_from_800_to_2500_nm": 14}, "structure": {"cell": {"a": 4.591, "c": 11.789}, "sites": [["Ba", "2a", 0, 0, 0], ["Mg", "4b", 0, 0.5, 0.2415], ["Zn", "2a", 0, 0, 0.3911], ["Si", "2a", 0, 0, 0.6061]], "relaxed_in": "r²SCAN", "starting_structure": "a calculated one from the Open Quantum Materials Database"}, "ground_state": {"method": "r²SCAN", "program": "dft", "energy_above_hull_meV_per_atom": 32, "magnetic_order": "none"}, "notes_on_the_results": {"notes": ["The free electrons' plasma energy is 3.74 eV (3.9 across c and 3.4 along c). The plasmon is given for light polarised across c, where the crystal conducts best. That polarisation's ε₁ first rises through zero at 0.95 eV, but with an ε₂ of 7.7 that is too damped to count as a plasmon. The lowest zero that is sharp, or has little loss, is the plasmon at 11.21 eV.", "Up to 8 eV, the mean ε₂ of the transitions between bands has a local peak of 28 at 1.7 eV. For light polarised across c, the ε₂ of the transitions between bands is already over 1 at 0.3 eV, the lowest energy that is looked at, so no onset is given. A clear window, in which it stays under 1 just above the plasmon, is looked for only where the plasmon lies under 5 eV.", "At 633 nm, by axis, ε is 1.3 + 21i across c and −7.5 + 27i along c. Depending on the polarisation, it reflects 53% across c and 64% along c, a contrast of 10 points by the unrounded values.", "Between 0.5 and 5 eV, a small sphere of it in water absorbs with its most prominent peak at 0.91 eV, where its cross-section for each volume is 9.4 μm² per μm³ and ε is −2.1 + 8.0i for the polarisation that absorbs most. By 5 eV that cross-section has risen further, to 109. The sphere's plasmon needs ε₁ near −3.5 and a small ε₂.", "From 0.54 eV to 0.95 eV, ε₁ is negative for one polarisation and positive for another, and that is the widest of several such stretches. But to count as hyperbolic it has to be larger in size than ε₂ in both, and no such range is 0.05 eV wide. Within that stretch it comes nearest at 0.91 eV, where ε is −2.1 + 8.0i across c and 4.7 + 17i along c."]}, "run_times": {"this_property": ["r²SCAN single point with independent-particle optics (5 atoms, 512 k-points, 64 bands, k·p interpolation between the k-points): 48 s on 4 vCPUs (AMD EPYC)."]}}